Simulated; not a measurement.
{"formula": "C13H15NO", "space_group": "P-1", "property": "effective masses", "method": {"name": "r²SCAN+rVV10 without spin–orbit coupling or phonons, as the bare bands' conductivity masses, averaged over each edge's carriers at 300 K", "program": "The DFT code and BoltzTraP2 26.3.1"}, "notes": ["A carrier's mass is the harmonic mean over directions.", "The distance to the next band is the least at one k-point, among the states within 0.1 eV of the edge.", "Coordinates of k are in the reciprocal axes of the conventional cell.", "The remaining notes are on the crystal's structure and ground state.", "In a crystal of molecules, the gap in r²SCAN+rVV10 was typically 35 to 45% narrower than by G₀W₀ in our tests."], "values": {"electron_mass_mₑ": 3.4, "electron_masses_by_direction_mₑ": {"at 22° from [01−1]": 2.0, "at 9° from [1−1−1]": 4.2, "at 14° from a": 7.4}, "electron_density_of_states_mass_mₑ": 3.1, "effective_density_of_conduction_states_at_300_K_per_cm3": 1.4e+20, "conduction_bottom_at": "zone-boundary point k = (0.5, 0.5, 0)", "distance_to_the_next_conduction_band_eV": 0.16, "hole_mass_mₑ": 8.8, "hole_masses_by_direction_mₑ": {"at 18° from [1−11]": 4.1, "at 8° from [110]": 14, "at 15° from [1−1−1]": 35}, "hole_density_of_states_mass_mₑ": 10, "effective_density_of_valence_states_at_300_K_per_cm3": 8.1e+20, "valence_top_at": "near k = (0.43, 0.23, 0.36)", "distance_to_the_next_valence_band_eV": 0.01}, "structure": {"cell": {"a": 7.894, "b": 8.657, "c": 8.614, "alpha": 69.19, "beta": 76.76, "gamma": 64.59}, "sites": [["C", "2i", 0.0052, 0.2965, 0.4213], ["C", "2i", -0.0018, 0.1927, 0.0421], ["C", "2i", 0.0201, 0.4201, 0.7789], ["C", "2i", 0.0878, 0.6934, 0.1222], ["C", "2i", 0.0908, 0.4134, 0.315], ["C", "2i", 0.1156, 0.1166, 0.5313], ["C", "2i", 0.1901, 0.6451, 0.5794], ["C", "2i", 0.2116, 0.3646, 0.7837], ["C", "2i", 0.2111, 0.1058, 0.0198], ["C", "2i", 0.2883, 0.5528, 0.1182], ["C", "2i", 0.2938, 0.4003, 0.2826], ["C", "2i", 0.2994, 0.4798, 0.681], ["C", "2i", 0.4498, 0.2224, 0.2715], ["H", "2i", 0.0223, 0.052, 0.6132], ["H", "2i", 0.0341, 0.723, 0.8767], ["H", "2i", 0.055, 0.9126, 0.8891], ["H", "2i", 0.0804, 0.7811, 0.1918], ["H", "2i", 0.2134, 0.0285, 0.4576], ["H", "2i", 0.2, 0.1277, 0.6085], ["H", "2i", 0.2597, 0.7331, 0.4975], ["H", "2i", 0.3114, 0.5, 0.0134], ["H", "2i", 0.3191, 0.4356, 0.3833], ["H", "2i", 0.3956, 0.606, 0.1027], ["H", "2i", 0.4251, 0.1747, 0.1804], ["H", "2i", 0.4497, 0.442, 0.6788], ["H", "2i", 0.4154, 0.7613, 0.7676], ["H", "2i", 0.4487, 0.1405, 0.8873], ["H", "2i", 0.4638, 0.1189, 0.3911], ["O", "2i", 0.2988, 0.9606, 0.1173], ["N", "2i", 0.3035, 0.196, 0.8931]], "relaxed_in": "r²SCAN+rVV10", "starting_structure": "a measured one from the Crystallography Open Database"}, "ground_state": {"method": "r²SCAN+rVV10", "program": "dft", "energy_above_hull_meV_per_atom": 104, "magnetic_order": "none"}, "notes_on_the_results": {"notes": ["The remaining notes are on the crystal's structure and ground state.", "Its volume ends 8% smaller than in the measured structure from which it began. The calculation leaves out thermal and zero-point expansion."], "on_the_method": {"known_error": "We have no test on crystals of molecules or on bands as narrow as its electrons' and holes', whose masses depend strongly on the functional, and whose real carriers often hop as small polarons."}}, "run_times": {"this_property": ["r²SCAN+rVV10 single point with band energies, 6 runs (60 atoms, 3×3×3 k-mesh): from 10 s (bands at 1 k-point) to 75 s (bands at 320 k-points) on 16 vCPUs (Intel Xeon), summing to 4.5 min.", "BoltzTraP2, band interpolation and Boltzmann transport (60 atoms, 6 bands, 453 irreducible k-points): 4 s on 4 vCPUs (AMD EPYC).", "Together these used 72 vCPU-minutes."]}}